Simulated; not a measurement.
{"formula": "Tl2PuSnTe4", "space_group": "P2/m", "property": "relaxed structure and formation energy", "method": {"name": "r²SCAN+rVV10", "program": "dft", "known_error": "On compounds of Pa to Cm in our tests, with or without rVV10, it missed over 50 measured formation enthalpies by 0.07 to 0.08 eV per atom and 147 volumes by 2.2% on average."}, "notes": ["A learned potential took the relaxation's first steps, and DFT finished it. No distortion of lower symmetry was looked for, except any that an order of spins or orbitals brings, so the crystal may be unstable against one.", "The values with spin–orbit coupling rest on a further run, with no atom moved and the spins started along c. All the others leave it out. With Pa to Cm we haven't tested the coupling's effect on the formation energy against measurement, and it can differ much between functionals and between programs.", "The hull is built from a list of measured and predicted phases of these elements, in the same method. Most of those were relaxed by a learned potential and then loosely by DFT, which in a few left the potential's cell as it was.", "In our tests the cohesive energies of Th to Cm missed by up to 1 eV per atom.", "Without spin–orbit coupling, which lowers free atoms of Tl, Pb, Bi and Po, the cohesive energy is too high.", "The density takes Pu's mass number as 244.", "The states at the Fermi level are averaged over about 0.1 eV.", "A label such as Tl1 counts that element's sites, in the structure's order.", "Our list of phases has no other structure of this formula, so none was compared.", "A partly filled 5f shell has several states in r²SCAN, and a calculation can end in one that is up to 0.1 eV per atom above the lowest, with another gap and another ranking of the magnetic orders. In our tests, r²SCAN's volumes for metals with moments on plutonium ran from 6% too small to 10% too large.", "The moments on plutonium are the spins alone, without the orbital moment, which opposes the spin and is usually as large or larger. The real moments on plutonium, and their order, may be quite different, and in many such metals they vanish. With five 5f electrons plutonium's real moment is about 1 μB at most, and with six it is zero, so a larger spin here doesn't mean a larger real moment.", "Plutonium has no stable isotope, so this crystal is radioactive.", "DFT can miss strong correlation in the 5f bands of plutonium, so the real states at the Fermi level may be quite different.", "r²SCAN+rVV10 can give a metal moments that are too large, or that the real one lacks, and can choose the wrong order."], "values": {"formation_energy_eV_per_atom": -0.646, "energy_above_hull_meV_per_atom": 30, "cohesive_energy_eV_per_atom": 3.38, "band_gap_eV": 0.0, "states_at_fermi_level_per_eV_per_atom": 0.54, "unenhanced_sommerfeld_coefficient_mJ_per_K2_per_mol_of_atoms": 1.28, "density_g_per_cm3": 7.8, "volume_Å3_per_atom": 34.1, "magnetic_order": "antiferromagnetic", "kind_of_order_is_decided_in_this_method": true, "net_moment_μB_per_formula_unit": 0.0, "formation_energy_with_spin_orbit_eV_per_atom": -0.611, "band_gap_with_spin_orbit_eV": 0.0, "states_at_fermi_level_with_spin_orbit_per_eV_per_atom": 0.56, "dimensions_of_bonding": 3, "is_polar": false, "nearest_neighbours_Å": {"Pu–Te": 3.1, "Sn–Te": 3.12, "Tl–Te": 3.38}, "neighbours": {"Tl1": "6 Te (4 at 3.38 and 2 at 3.40 Å) [TlTe₆ octahedron, angles 80 to 100°]", "Tl2": "6 Te (4 at 3.39 and 2 at 3.42 Å) [TlTe₆ octahedron, angles 80 to 100°]", "Pu": "6 Te (4 at 3.10 and 2 at 3.12 Å) [PuTe₆ octahedron]", "Sn": "6 Te (4 at 3.12 and 2 at 3.15 Å) [SnTe₆ octahedron]", "Te1": "2 Pu at 3.10 Å, 1 Sn at 3.15 Å and 3 Tl (2 at 3.39 and 1 at 3.40 Å)", "Te2": "2 Sn at 3.12 Å, 1 Pu at 3.12 Å and 3 Tl (2 at 3.38 and 1 at 3.42 Å)"}, "lowest_mixture_of_other_formulas": [{"formula": "TlPuTe2", "space_group": "R-3m", "share_of_atoms": 0.5, "formation_energy_eV_per_atom": -1.043, "structure_is_from": "Alexandria"}, {"formula": "Tl2SnTe3", "space_group": "Pnma", "share_of_atoms": 0.321, "formation_energy_eV_per_atom": -0.316, "structure_is_from": "the Materials Project"}, {"formula": "TlSn4Te5", "space_group": "R-3m", "share_of_atoms": 0.179, "formation_energy_eV_per_atom": -0.299, "structure_is_from": "OQMD"}], "energy_above_that_mixture_meV_per_atom": 30}, "structure": {"cell": {"a": 7.889, "b": 4.35, "c": 8.33, "beta": 107.42}, "sites": [["Tl", "1a", 0, 0, 0], ["Tl", "1e", 0.5, 0.5, 0], ["Pu", "1f", 0, 0.5, 0.5], ["Sn", "1g", 0.5, 0, 0.5], ["Te", "2m", 0.2383, 0, 0.7213], ["Te", "2n", 0.2566, 0.5, 0.2782]], "relaxed_in": "r²SCAN+rVV10", "before_relaxation": {"source": "a calculated one from the Alexandria database", "space_group": "P2/m", "cell": {"a": 7.973, "b": 4.489, "c": 8.32, "beta": 107.91}, "sites": [["Tl", "1a", 0, 0, 0], ["Tl", "1e", 0.5, 0.5, 0], ["Pu", "1f", 0, 0.5, 0.5], ["Sn", "1g", 0.5, 0, 0.5], ["Te", "2m", 0.2319, 0, 0.7135], ["Te", "2n", 0.2512, 0.5, 0.2827]]}}, "notes_on_the_results": {"notes": ["Through its 6 Te, Tl1 shares edges with 6 Tl, 4 Pu and 2 Sn, and corners with 6 Sn. Through its 6 Te, Tl2 shares edges with 6 Tl, 2 Pu and 4 Sn, and corners with 6 Pu. Through its 6 Te, Pu shares edges with 6 Tl, 2 Pu and 4 Sn, and corners with 6 Tl. Through its 6 Te, Sn shares edges with 6 Tl, 4 Pu and 2 Sn, and corners with 6 Tl.", "The formation energy is relative to hcp Tl, distorted δ-Pu (not its usual form, antiferromagnetic in r²SCAN+rVV10, unlike the real metal), grey Sn and trigonal Te."]}, "run_times": {"relaxation_and_ground_state": ["The learned potential PET-OMat, first guess at the structure, which DFT may not use (8 atoms): 11 s on 4 vCPUs (Intel Xeon).", "r²SCAN+rVV10 single point (8 atoms, 32 k-points, spin-polarised): 5.1 min on 4 vCPUs (Intel Xeon).", "r²SCAN+rVV10 single point, 12 runs (spin-polarised, light settings): from 67 s (8 atoms, 120 k-points) to 4.8 min (16 atoms, 70 k-points) on 16 vCPUs, summing to 33 min.", "r²SCAN+rVV10 relaxation, 5 runs (spin-polarised): from 4.9 min (8 atoms, 336 k-points, 8 steps) to 17 min (16 atoms, 168 k-points, 5 steps) on 16 vCPUs, summing to 52 min.", "r²SCAN+rVV10 single point with band energies (16 atoms, 168 k-points, bands at 141 k-points, spin-polarised): 13 min on 32 vCPUs (Intel Xeon).", "r²SCAN+rVV10 single point with density of states (16 atoms, 40 k-points, 320-point k-mesh for the density of states, spin-polarised): 12 min on 16 vCPUs (Intel Xeon).", "r²SCAN+rVV10+SOC single point with density of states (16 atoms, 40 k-points, 320-point k-mesh for the density of states): 24 min on 16 vCPUs (Intel Xeon).", "Together these used 40 vCPU-hours."]}}